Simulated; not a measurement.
{"formula": "MgIn2SnAs4", "space_group": "I-42m", "property": "spin–orbit splittings at the band edges", "method": {"name": "r²SCAN with spin–orbit coupling", "program": "dft", "known_error": "In our tests on 11 semiconductors with no atom heavier than tellurium, r²SCAN's split-off energies were typically 5% under the measured ones (in Carrier and Wei, arXiv:cond-mat/0403409), while its gaps are usually too narrow, and its spin splittings have had only one test against measurement (Sakano et al., arXiv:1205.3005)."}, "notes": ["The bands, and so the gap, were made self-consistent with spin–orbit coupling, with no atom moved."], "caution": "The crystal's structure or ground state is in some doubt; see the notes after the results.", "structure": {"cell": {"a": 6.076, "c": 12.018}, "sites": [["Mg", "2a", 0, 0, 0], ["In", "4d", 0, 0.5, 0.25], ["Sn", "2b", 0, 0, 0.5], ["As", "8i", 0.2493, 0.2493, 0.1229]], "relaxed_in": "r²SCAN+rVV10", "starting_structure": "a calculated one, made by putting other elements into a structure from the Materials Project or the Crystallography Open Database and relaxing it with the learned potential PET-OMat"}, "values": {"r²SCAN_gap_without_the_coupling_eV": 0.66, "r²SCAN_gap_with_the_coupling_eV": 0.56, "valence_top_at": "Γ", "conduction_bottom_at": "Γ", "valence_split_off_energy_eV": 0.32, "valence_spin_splitting_meV": 0, "valence_spin_splitting_coefficient_α_eV_Å": "under 0.05", "conduction_spin_splitting_meV": 0, "conduction_spin_splitting_coefficient_α_eV_Å": 0.05}, "ground_state": {"method": "r²SCAN+rVV10", "program": "dft", "energy_above_hull_meV_per_atom": 0, "magnetic_order": "none"}, "notes_on_the_results": {"notes": ["Without the coupling, the valence edge at Γ has three levels within 21 meV. With it, the second pair of levels there lies 13 meV lower than the first, and the third 327 meV lower. That fits one threefold level which the crystal field has split, with a split-off energy of 321 meV, though the levels' orbitals weren't examined.", "Without the coupling, the conduction edge isn't a threefold level that lies clear of the other bands, so it gets no split-off energy.", "Spins at the valence edge: the band's two branches lie within 1 meV of each other. Near Γ they have no splitting that is linear in k, or one with a coefficient under 0.05 eV Å.", "Spins at the conduction edge: the band's two branches lie within 1 meV of each other. Near Γ they part by 2αk, with a linear coefficient α of 0.05 eV Å across [0 0 1] and next to nothing along it. The spins turn the opposite way to k as k goes round the point, in Dresselhaus's pattern. Their component along any one axis makes up at most 50% of their squared length, with each direction of k weighted by its splitting squared.", "The remaining notes are on the crystal's structure and ground state.", "At its size, the gap in r²SCAN+rVV10 is typically 20 to 40% too narrow, by our tests, and can be under half the real one."]}, "run_times": {"this_property": ["r²SCAN single point, 2 runs (8 atoms): 4 s (75 k-points) and 9 s (200 k-points) on 4 vCPUs (AMD EPYC).", "r²SCAN single point with band energies, 2 runs (8 atoms, 5×5×5 k-mesh): 7 s (bands at 3 k-points) and 25 s (bands at 70 k-points) on 4 vCPUs (AMD EPYC).", "r²SCAN+SOC single point with band energies (8 atoms, 75 k-points, with a search for the band edges): 68 s on 16 vCPUs (Intel Xeon).", "Together these used 21 vCPU-minutes."]}}